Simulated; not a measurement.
{"series": "Sc through sheets with one metal vacancy", "what_changes": "the sheet", "about": "These values are gathered from the members' own records, and the series may have further members that aren't given here. A pair of members is compared in the methods that have both. The methods disagree on it if two put it in opposite orders, each by more than any stated margin, and it's otherwise too close to tell if one is within that margin. Signs are counted likewise. A percentage is null where the mean size is within the margin. Agreement between methods doesn't show that they're right.", "quantities": [{"quantity": "the barrier for one neutral atom to pass through, from where it lands on the upper face (0 where it falls into the opening; a low one can hide a deep trap, as it leaves out the energy to get away), in eV", "methods_and_checks": ["Plane-wave PAW DFT in our DFT code, on a neutral, free-standing sheet. r²SCAN+rVV10 (in TaS₂ and NbS₂, rev-vdW-DF2) relaxed the minima and paths, which the learned potential PET-MAD-S 1.6 proposed, and the other functionals are single points at its structures. The barriers are unchecked, as we found no measured one for a metal's passage through a known opening. Against related measurements, mostly on supported sheets or bulk crystals, r²SCAN+rVV10 missed two of our marks. Taking a top under the free atom's energy plus 0.3 eV as passable, it gave 4 of 5 reported outcomes (3 of them inferred with DFT's help), but not the only one that was blocked, Au at bilayer silica. For K on graphene it gave a binding 46% (0.46 eV) stronger, and a height just over 7% lower, than those on graphite, against marks of 25% and 7%. It met our marks on 6 bond lengths in graphene's holes (1.2% off on average; 4 are EXAFS fits of N-doped carbon powders) and on adatoms' sites and magnetism (5 of 6 right, but not Co's site). The search can miss a lower path or minimum. A second one, with other random starts and twice the effort, moved 5 of 58 random cases' barriers by over 0.1 eV: one down by 0.4 eV (53%), and four up by 8 to 14%. Another learned potential led DFT to a barrier over 0.1 eV lower in 2 of 27 (by 4 to 5%), and to such a deeper minimum in 1 of 28 (by 7% of its binding). Cells about twice as large moved 10 barriers by 0.05 eV on average (1.5% of their mean, but 45% of the smallest), and their binding energies by up to 7%, though the cases that depend most on the k-mesh weren't among them. In 4 cases VASP, on the same structures, differed by up to 0.02 eV in the barrier (at most 8%) and up to 0.13 eV in the binding energy (29% of that one)."], "members": [{"member": "monolayer 1H-MoSe₂", "note": "From above the atom relaxes as far as it does from below, so no barrier was found on the way in. What holds it back is the depth of its minimum. In r²SCAN+rVV10 the opening holds the atom 8.5 eV more tightly than the perfect sheet does, so getting away costs more than passing.", "r²SCAN+rVV10": 0.0}, {"member": "monolayer 1H-MoTe₂", "note": "A trap lies on the path, out of which the atom has to climb about 4.6 eV in r²SCAN+rVV10, more than the barrier from above. In r²SCAN+rVV10 the opening holds the atom 7.0 eV more tightly than the perfect sheet does, so getting away costs more than passing.", "r²SCAN+rVV10": 0.18, "HSE06+rVV10": 0.01, "rev-vdW-DF2": 0.26, "RPBE": 0.23}, {"member": "monolayer 1H-TaS₂", "note": "From above the atom relaxes as far as it does from below, so no barrier was found on the way in. What holds it back is the depth of its minimum. Another drop stopped further out, at a height of 2.7 Å and 2.8 eV higher in rev-vdW-DF2, and the hop in from there wasn't climbed. In rev-vdW-DF2 the opening holds the atom 3.6 eV more tightly than the perfect sheet does, so getting away costs more than passing.", "rev-vdW-DF2": 0.0}, {"member": "monolayer 1H-WSe₂", "note": "A trap lies on the path, out of which the atom has to climb about 4.7 eV in r²SCAN+rVV10, more than the barrier from above. On the way from below the atom meets a trap, out of which it has to climb about 4.7 eV in r²SCAN+rVV10, more than the barrier from that side. A negative barrier means that those single points put the top's structure under the landing's, so that they show no barrier at that structure. In r²SCAN+rVV10 the opening holds the atom 8.8 eV more tightly than the perfect sheet does, so getting away costs more than passing.", "r²SCAN+rVV10": 0.01, "HSE06+rVV10": -0.06, "rev-vdW-DF2": 0.03, "RPBE": 0.02}, {"member": "monolayer 1H-WS₂", "note": "From above the atom relaxes as far as it does from below, so no barrier was found on the way in. What holds it back is the depth of its minimum. In r²SCAN+rVV10 the opening holds the atom 9.1 eV more tightly than the perfect sheet does, so getting away costs more than passing.", "r²SCAN+rVV10": 0.0}, {"member": "monolayer 1T-PtSe₂", "note": "From above the atom relaxes as far as it does from below, so no barrier was found on the way in. What holds it back is the depth of its minimum. From below, another drop stopped further out, at a height of -1.4 Å and 3.8 eV higher in r²SCAN+rVV10, and the hop in from there wasn't climbed. In r²SCAN+rVV10 the opening holds the atom 5.8 eV more tightly than the perfect sheet does, so getting away costs more than passing. The finer k-mesh moved r²SCAN+rVV10's binding energy from 9.93 to 10.29 eV, so it probably depends on the cell's size too. On that mesh the guest leaves a band partly filled, which at this coverage costs an energy that a lone atom wouldn't pay.", "r²SCAN+rVV10": 0.0}], "agreement": {"margin": 0.1, "all methods": {"on_each_member's_sign": {"agree": 0, "disagree": 0, "too_close_to_tell": 2}, "on_each_pair's_order": {"agree": 0, "disagree": 0, "too_close_to_tell": 1}}, "rev-vdW-DF2 against r²SCAN+rVV10": {"on_each_member's_sign": {"agree": 1, "disagree": 0, "too_close_to_tell": 1}, "on_each_pair's_order": {"agree": 1, "disagree": 0}, "mean_difference": 0.05, "mean_absolute_difference_as_percent_of_the_mean_size": null, "mean_absolute_difference_in_changes_between_members_as_percent_of_their_mean_size": 35.3}, "HSE06+rVV10 against r²SCAN+rVV10": {"on_each_member's_sign": {"agree": 0, "disagree": 0, "too_close_to_tell": 2}, "on_each_pair's_order": {"agree": 0, "disagree": 0, "too_close_to_tell": 1}, "mean_difference": -0.12, "mean_absolute_difference_as_percent_of_the_mean_size": null, "mean_absolute_difference_in_changes_between_members_as_percent_of_their_mean_size": 58.8}, "RPBE against r²SCAN+rVV10": {"on_each_member's_sign": {"agree": 1, "disagree": 0, "too_close_to_tell": 1}, "on_each_pair's_order": {"agree": 1, "disagree": 0}, "mean_difference": 0.03, "mean_absolute_difference_as_percent_of_the_mean_size": null, "mean_absolute_difference_in_changes_between_members_as_percent_of_their_mean_size": 23.5}}}, {"quantity": "the atom's binding energy in the deepest minimum that was found at the opening with the sheet's atoms in their places, from the free atom (positive where it binds), in eV", "methods_and_checks": ["Plane-wave PAW DFT in our DFT code, on a neutral, free-standing sheet. r²SCAN+rVV10 (in TaS₂ and NbS₂, rev-vdW-DF2) relaxed the minima and paths, which the learned potential PET-MAD-S 1.6 proposed, and the other functionals are single points at its structures. The barriers are unchecked, as we found no measured one for a metal's passage through a known opening. Against related measurements, mostly on supported sheets or bulk crystals, r²SCAN+rVV10 missed two of our marks. Taking a top under the free atom's energy plus 0.3 eV as passable, it gave 4 of 5 reported outcomes (3 of them inferred with DFT's help), but not the only one that was blocked, Au at bilayer silica. For K on graphene it gave a binding 46% (0.46 eV) stronger, and a height just over 7% lower, than those on graphite, against marks of 25% and 7%. It met our marks on 6 bond lengths in graphene's holes (1.2% off on average; 4 are EXAFS fits of N-doped carbon powders) and on adatoms' sites and magnetism (5 of 6 right, but not Co's site). The search can miss a lower path or minimum. A second one, with other random starts and twice the effort, moved 5 of 58 random cases' barriers by over 0.1 eV: one down by 0.4 eV (53%), and four up by 8 to 14%. Another learned potential led DFT to a barrier over 0.1 eV lower in 2 of 27 (by 4 to 5%), and to such a deeper minimum in 1 of 28 (by 7% of its binding). Cells about twice as large moved 10 barriers by 0.05 eV on average (1.5% of their mean, but 45% of the smallest), and their binding energies by up to 7%, though the cases that depend most on the k-mesh weren't among them. In 4 cases VASP, on the same structures, differed by up to 0.02 eV in the barrier (at most 8%) and up to 0.13 eV in the binding energy (29% of that one)."], "members": [{"member": "monolayer 1H-MoSe₂", "r²SCAN+rVV10": 10.52, "HSE06+rVV10": 10.74, "rev-vdW-DF2": 9.92, "RPBE": 9.17}, {"member": "monolayer 1H-MoTe₂", "r²SCAN+rVV10": 8.85, "HSE06+rVV10": 8.89, "rev-vdW-DF2": 8.41, "RPBE": 7.79}, {"member": "monolayer 1H-TaS₂", "rev-vdW-DF2": 9.99, "r²SCAN+rVV10": 10.59, "RPBE": 9.32}, {"member": "monolayer 1H-WSe₂", "r²SCAN+rVV10": 10.37, "HSE06+rVV10": 10.64, "rev-vdW-DF2": 9.71, "RPBE": 8.96}, {"member": "monolayer 1H-WS₂", "r²SCAN+rVV10": 10.99, "HSE06+rVV10": 11.3, "rev-vdW-DF2": 10.44, "RPBE": 9.56}, {"member": "monolayer 1T-PtSe₂", "note": "The finer k-mesh moved r²SCAN+rVV10's binding energy from 9.93 to 10.29 eV, so it probably depends on the cell's size too. On that mesh the guest leaves a band partly filled, which at this coverage costs an energy that a lone atom wouldn't pay.", "r²SCAN+rVV10": 10.29, "HSE06+rVV10": 10.15, "rev-vdW-DF2": 9.46, "RPBE": 8.84}], "agreement": {"margin": 0.1, "all methods": {"on_each_member's_sign": {"agree": 6, "disagree": 0}, "on_each_pair's_order": {"agree": 12, "disagree": 0, "too_close_to_tell": 3}}, "rev-vdW-DF2 against r²SCAN+rVV10": {"on_each_member's_sign": {"agree": 6, "disagree": 0}, "on_each_pair's_order": {"agree": 13, "disagree": 0, "too_close_to_tell": 2}, "mean_difference": -0.613, "mean_absolute_difference_as_percent_of_the_mean_size": 6.0, "mean_absolute_difference_in_changes_between_members_as_percent_of_their_mean_size": 19.4}, "RPBE against r²SCAN+rVV10": {"on_each_member's_sign": {"agree": 6, "disagree": 0}, "on_each_pair's_order": {"agree": 13, "disagree": 0, "too_close_to_tell": 2}, "mean_difference": -1.33, "mean_absolute_difference_as_percent_of_the_mean_size": 12.9, "mean_absolute_difference_in_changes_between_members_as_percent_of_their_mean_size": 21.2}, "HSE06+rVV10 against r²SCAN+rVV10": {"on_each_member's_sign": {"agree": 5, "disagree": 0}, "on_each_pair's_order": {"agree": 8, "disagree": 0, "too_close_to_tell": 2}, "mean_difference": 0.14, "mean_absolute_difference_as_percent_of_the_mean_size": 1.9, "mean_absolute_difference_in_changes_between_members_as_percent_of_their_mean_size": 25.1}}}]}